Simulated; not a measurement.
{"series": "Dopants on 6.25% of the N sites of AlN (3.0×10²¹ cm⁻³)", "what_changes": "the dopant", "about": "These values are gathered from the members' own records, and the series may have further members that aren't given here. A pair of members is compared in the methods that have both. The methods disagree on it if two put it in opposite orders, each by more than any stated margin, and it's otherwise too close to tell if one is within that margin. Signs are counted likewise. A percentage is null where the mean size is within the margin. Agreement between methods doesn't show that they're right.", "quantities": [{"quantity": "free electrons for each dopant, with holes negative", "methods_and_checks": ["Plane-wave PAW calculations in VASP 6.6.1 (our patched build) of ordered supercells with the undoped lattice, on r²SCAN's structures (with rVV10 in a layered host), with no spin–orbit coupling. Our own script unfolds their bands onto the host's."], "members": [{"member": "O", "note": "In HSE06 and TASK its carriers are neither clearly free nor clearly bound. In r²SCAN its effect on the Fermi level is uncertain. In HSE06 and TASK a band edge isn't well defined.", "r²SCAN": 1.0, "LAK": 1.0}, {"member": "S", "note": "In HSE06, r²SCAN, TASK and LAK it has a moment. In r²SCAN and TASK a band edge isn't well defined. In HSE06 and LAK other states lie between the host's edges, so the cell's own gap is narrower.", "HSE06": 0.0, "r²SCAN": 0.0, "TASK": 0.0, "LAK": 0.0}, {"member": "Se", "note": "The dopant's neighbours lie only 2.54 Å from the next dopant's, so this structure and its levels may be peculiar to this array. In HSE06, r²SCAN, TASK and LAK it has a moment. In HSE06, r²SCAN, TASK and LAK a band edge isn't well defined.", "HSE06": 0.0, "r²SCAN": 0.0, "TASK": 0.0, "LAK": 0.0}, {"member": "Te", "note": "The dopant's neighbours lie only 2.49 Å from the next dopant's, so this structure and its levels may be peculiar to this array. In HSE06, r²SCAN, TASK and LAK it has a moment. In HSE06, r²SCAN, TASK and LAK a band edge isn't well defined.", "HSE06": 0.0, "r²SCAN": 0.0, "TASK": 0.0, "LAK": 0.0}], "agreement": {"margin": 0.15, "all methods": {"on_each_member's_sign": {"agree": 1, "disagree": 0, "too_close_to_tell": 3}, "on_each_pair's_order": {"agree": 3, "disagree": 0, "too_close_to_tell": 3}}, "LAK against r²SCAN": {"on_each_member's_sign": {"agree": 1, "disagree": 0, "too_close_to_tell": 3}, "on_each_pair's_order": {"agree": 3, "disagree": 0, "too_close_to_tell": 3}, "mean_difference": 0.0, "mean_absolute_difference_as_percent_of_the_mean_size": 0.0, "mean_absolute_difference_in_changes_between_members_as_percent_of_their_mean_size": 0.0}, "HSE06 against r²SCAN": {"on_each_member's_sign": {"agree": 0, "disagree": 0, "too_close_to_tell": 3}, "on_each_pair's_order": {"agree": 0, "disagree": 0, "too_close_to_tell": 3}, "mean_difference": 0.0, "mean_absolute_difference_as_percent_of_the_mean_size": null, "mean_absolute_difference_in_changes_between_members_as_percent_of_their_mean_size": null}, "TASK against r²SCAN": {"on_each_member's_sign": {"agree": 0, "disagree": 0, "too_close_to_tell": 3}, "on_each_pair's_order": {"agree": 0, "disagree": 0, "too_close_to_tell": 3}, "mean_difference": 0.0, "mean_absolute_difference_as_percent_of_the_mean_size": null, "mean_absolute_difference_in_changes_between_members_as_percent_of_their_mean_size": null}}}, {"quantity": "the gap between the cell's own filled and empty bands, at the undoped lattice, in eV", "methods_and_checks": ["Plane-wave PAW calculations in VASP 6.6.1 (our patched build) of ordered supercells with the undoped lattice, on r²SCAN's structures (with rVV10 in a layered host), with no spin–orbit coupling. Our own script unfolds their bands onto the host's. It's over the k-points that were run, and counts the dopant's own bands. It's negative where they overlap, and isn't given where the carriers are clearly free or a band is partly filled."], "members": [{"member": "O", "note": "In HSE06 and TASK its carriers are neither clearly free nor clearly bound. In r²SCAN its effect on the Fermi level is uncertain. In HSE06 and TASK a band edge isn't well defined."}, {"member": "S", "note": "In HSE06, r²SCAN, TASK and LAK it has a moment. In r²SCAN and TASK a band edge isn't well defined. In HSE06 and LAK other states lie between the host's edges, so the cell's own gap is narrower.", "HSE06": 1.454, "r²SCAN": 1.064, "TASK": 1.497, "LAK": 1.377}, {"member": "Se", "note": "The dopant's neighbours lie only 2.54 Å from the next dopant's, so this structure and its levels may be peculiar to this array. In HSE06, r²SCAN, TASK and LAK it has a moment. In HSE06, r²SCAN, TASK and LAK a band edge isn't well defined.", "HSE06": 1.521, "r²SCAN": 1.139, "TASK": 1.53, "LAK": 1.403}, {"member": "Te", "note": "The dopant's neighbours lie only 2.49 Å from the next dopant's, so this structure and its levels may be peculiar to this array. In HSE06, r²SCAN, TASK and LAK it has a moment. In HSE06, r²SCAN, TASK and LAK a band edge isn't well defined.", "HSE06": 1.565, "r²SCAN": 1.194, "TASK": 1.521, "LAK": 1.383}], "agreement": {"margin": 0.01, "all methods": {"on_each_member's_sign": {"agree": 3, "disagree": 0}, "on_each_pair's_order": {"agree": 1, "disagree": 1, "too_close_to_tell": 1}}, "r²SCAN against HSE06": {"on_each_member's_sign": {"agree": 3, "disagree": 0}, "on_each_pair's_order": {"agree": 3, "disagree": 0}, "mean_difference": -0.381, "mean_absolute_difference_as_percent_of_the_mean_size": 25.2, "mean_absolute_difference_in_changes_between_members_as_percent_of_their_mean_size": 17.1}, "TASK against HSE06": {"on_each_member's_sign": {"agree": 3, "disagree": 0}, "on_each_pair's_order": {"agree": 2, "disagree": 0, "too_close_to_tell": 1}, "mean_difference": 0.00267, "mean_absolute_difference_as_percent_of_the_mean_size": 2.1, "mean_absolute_difference_in_changes_between_members_as_percent_of_their_mean_size": 78.4}, "LAK against HSE06": {"on_each_member's_sign": {"agree": 3, "disagree": 0}, "on_each_pair's_order": {"agree": 1, "disagree": 1, "too_close_to_tell": 1}, "mean_difference": -0.126, "mean_absolute_difference_as_percent_of_the_mean_size": 8.3, "mean_absolute_difference_in_changes_between_members_as_percent_of_their_mean_size": 94.6}}}, {"quantity": "the change in the gap between the host's band edges, at the undoped lattice, in eV", "methods_and_checks": ["Plane-wave PAW calculations in VASP 6.6.1 (our patched build) of ordered supercells with the undoped lattice, on r²SCAN's structures (with rVV10 in a layered host), with no spin–orbit coupling. Our own script unfolds their bands onto the host's. None of these functionals has the carriers' dynamical screening, which narrows a real doped crystal's gap, and only the hybrid has part of their exchange. The gap's narrowing by carriers missed our check: for Si in β-Ga₂O₃ and Zn in GaAs, HSE06 gave only about 12% of that inferred from measurements, and the meta-GGAs about 5%. For 11 isovalent dopants in tetrahedral hosts and In₂O₃, HSE06's change of gap, with the lattice free, always had the measured sign, and a median error of 0.02 eV, or 18% (15 to 34% in the meta-GGAs). It missed our check on the differences between one host's dopants. The array's shape matters. For 147 dopants in two shapes of cell, scaled to one concentration, r²SCAN's change of gap differed by a median of 0.012 eV (28% of it), and for one in ten by over 0.04 eV, or more than its own size. The edges are the host's own, at Γ and at Γ, and each is the mean of any states that the dopant splits, at one k-point of the cell. Its own states, a split-off one or another valley may lie further into the gap."], "members": [{"member": "O", "note": "In HSE06 and TASK its carriers are neither clearly free nor clearly bound. In r²SCAN its effect on the Fermi level is uncertain. In HSE06 and TASK a band edge isn't well defined.", "r²SCAN": -0.52, "LAK": -0.634}, {"member": "S", "note": "In HSE06, r²SCAN, TASK and LAK it has a moment. In r²SCAN and TASK a band edge isn't well defined. In HSE06 and LAK other states lie between the host's edges, so the cell's own gap is narrower.", "HSE06": 0.015, "LAK": 0.006}, {"member": "Se", "note": "The dopant's neighbours lie only 2.54 Å from the next dopant's, so this structure and its levels may be peculiar to this array. In HSE06, r²SCAN, TASK and LAK it has a moment. In HSE06, r²SCAN, TASK and LAK a band edge isn't well defined."}, {"member": "Te", "note": "The dopant's neighbours lie only 2.49 Å from the next dopant's, so this structure and its levels may be peculiar to this array. In HSE06, r²SCAN, TASK and LAK it has a moment. In HSE06, r²SCAN, TASK and LAK a band edge isn't well defined."}]}, {"quantity": "the change in the gap once the lattice is free, in eV", "methods_and_checks": ["Plane-wave PAW calculations in VASP 6.6.1 (our patched build) of ordered supercells with the undoped lattice, on r²SCAN's structures (with rVV10 in a layered host), with no spin–orbit coupling. Our own script unfolds their bands onto the host's. None of these functionals has the carriers' dynamical screening, which narrows a real doped crystal's gap, and only the hybrid has part of their exchange. The gap's narrowing by carriers missed our check: for Si in β-Ga₂O₃ and Zn in GaAs, HSE06 gave only about 12% of that inferred from measurements, and the meta-GGAs about 5%. For 11 isovalent dopants in tetrahedral hosts and In₂O₃, HSE06's change of gap, with the lattice free, always had the measured sign, and a median error of 0.02 eV, or 18% (15 to 34% in the meta-GGAs). It missed our check on the differences between one host's dopants. The array's shape matters. For 147 dopants in two shapes of cell, scaled to one concentration, r²SCAN's change of gap differed by a median of 0.012 eV (28% of it), and for one in ten by over 0.04 eV, or more than its own size. The edges are the host's own, at Γ and at Γ, and each is the mean of any states that the dopant splits, at one k-point of the cell. Its own states, a split-off one or another valley may lie further into the gap. To that is added the undoped host's change of gap, in r²SCAN, under the strain that would free the doped cell."], "members": [{"member": "O", "note": "In HSE06 and TASK its carriers are neither clearly free nor clearly bound. In r²SCAN its effect on the Fermi level is uncertain. In HSE06 and TASK a band edge isn't well defined.", "r²SCAN": -0.586, "LAK": -0.7}, {"member": "S", "note": "In HSE06, r²SCAN, TASK and LAK it has a moment. In r²SCAN and TASK a band edge isn't well defined. In HSE06 and LAK other states lie between the host's edges, so the cell's own gap is narrower.", "HSE06": -0.347, "LAK": -0.357}, {"member": "Se", "note": "The dopant's neighbours lie only 2.54 Å from the next dopant's, so this structure and its levels may be peculiar to this array. In HSE06, r²SCAN, TASK and LAK it has a moment. In HSE06, r²SCAN, TASK and LAK a band edge isn't well defined."}, {"member": "Te", "note": "The dopant's neighbours lie only 2.49 Å from the next dopant's, so this structure and its levels may be peculiar to this array. In HSE06, r²SCAN, TASK and LAK it has a moment. In HSE06, r²SCAN, TASK and LAK a band edge isn't well defined."}]}, {"quantity": "the lattice's mean linear strain over the dopants' density, in Å³", "methods_and_checks": [{"for": ["O"], "about": "r²SCAN in VASP 6.6.1 (our patched build): the stress of an ordered supercell, relaxed at the undoped lattice, over the host's stiffness. Against measured lattices, for 17 dopants in Si, Ge, diamond, GaAs, GaSb and two oxides, the median error in the strain over the dopants' density was 0.25 Å³, or 9%, with every sign right, which passed our check. In those oxides, Nb's in SrTiO₃ was 1% too large, and Sn's in In₂O₃ 37% too small. It has no layered host. "}, {"for": ["S", "Se", "Te"], "about": "r²SCAN in VASP 6.6.1 (our patched build): the stress of an ordered supercell, relaxed at the undoped lattice, over the host's stiffness. Against measured lattices, for 17 dopants in Si, Ge, diamond, GaAs, GaSb and two oxides, the median error in the strain over the dopants' density was 0.25 Å³, or 9%, with every sign right, which passed our check. In those oxides, Nb's in SrTiO₃ was 1% too large, and Sn's in In₂O₃ 37% too small. It has no layered host."}], "members": [{"member": "O", "note": "In HSE06 and TASK its carriers are neither clearly free nor clearly bound. In r²SCAN its effect on the Fermi level is uncertain. In HSE06 and TASK a band edge isn't well defined.", "r²SCAN": 1.08}, {"member": "S", "note": "In HSE06, r²SCAN, TASK and LAK it has a moment. In r²SCAN and TASK a band edge isn't well defined. In HSE06 and LAK other states lie between the host's edges, so the cell's own gap is narrower.", "r²SCAN": 4.86}, {"member": "Se", "note": "The dopant's neighbours lie only 2.54 Å from the next dopant's, so this structure and its levels may be peculiar to this array. In HSE06, r²SCAN, TASK and LAK it has a moment. In HSE06, r²SCAN, TASK and LAK a band edge isn't well defined.", "r²SCAN": 6.14}, {"member": "Te", "note": "The dopant's neighbours lie only 2.49 Å from the next dopant's, so this structure and its levels may be peculiar to this array. In HSE06, r²SCAN, TASK and LAK it has a moment. In HSE06, r²SCAN, TASK and LAK a band edge isn't well defined.", "r²SCAN": 8.58}]}]}